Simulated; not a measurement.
{"formula": "Co2VGa", "space_group": "Fm-3m", "property": "relaxed structure and ground state", "method": {"name": "LAK", "program": "VASP 6.6.1", "in_general": "The crystal is relaxed with density functional theory in VASP, a plane-wave PAW code, using LAK, a meta-GGA functional, with spin. DFT starts from a learned potential's guess (PET-MAD or PET-OMat) where that lies near the starting structure, and from the starting structure too where the guess goes far. A few collinear magnetic orders are tried wherever a moment survives, and the relaxation keeps the starting symmetry unless such an order lowers it. All this is at 0 K, for perfectly ordered crystals, without zero-point energy, spin–orbit coupling, a Hubbard U or long-range dispersion forces. VASP gives the energies, forces and stresses, and our own optimiser moves the atoms and the cell, with the stress corrected for the finite cutoff."}, "structure": {"cell": {"a": 5.844}, "sites": [["Co", "8c", 0.25, 0.25, 0.25], ["V", "4a", 0, 0, 0], ["Ga", "4b", 0.5, 0.5, 0.5]], "relaxed_in": "LAK", "starting_structure": "a measured one from the Crystallography Open Database", "before_relaxation": {"space_group": "Fm-3m", "cell": {"a": 5.782}, "sites": [["Co", "8c", 0.25, 0.25, 0.25], ["V", "4a", 0, 0, 0], ["Ga", "4b", 0.5, 0.5, 0.5]]}}, "values": {"volume_Å3_per_atom": 12.47, "density_g_per_cm3": 7.94, "formation_energy_eV_per_atom": -0.199, "band_gap_eV": 0.0, "magnetic_order": "antiferromagnetic", "net_spin_moment_μB_per_formula_unit": 0.0, "largest_atomic_spin_moment_μB": 1.55}, "measured": ["Measured at an unlisted temperature: a = 5.782 Å (Dopovidi Akademii Nauk Ukrains'koi RSR, page 1329, 1962; COD 1524871). The relaxed volume is 3.2% larger."], "notes_on_the_results": {"notes": ["Relaxed Co₂VGa: space group Fm-3m, 4 atoms in the primitive cell, 12.47 Å³ per atom, 7.94 g/cm³", "Neighbours: Co has 4 Ga at 2.53 Å, 4 V at 2.53 Å and 6 Co at 2.92 Å. V has 8 Co at 2.53 Å and 6 Ga at 2.92 Å. Ga has 8 Co at 2.53 Å and 6 V at 2.92 Å.", "Formation energy: −0.199 eV per atom, from ferromagnetic fcc Co (space group Fm-3m; LAK puts this form 66 meV per atom lower than hcp Co), bcc V (space group Im-3m, antiferromagnetic in LAK, unlike the real metal) and α-Ga (space group Cmce).", "Magnetism: antiferromagnetic, with no net moment. Spins are opposed in 1/6 of the Co–Co pairs at 2.92 Å and in 1/3 at 4.13 Å. The spins form (100) layers 2.9 Å apart, two up and two down. The moments within atomic spheres, whose radii are about 0.4 of each atom's shortest bond and so grow with it, are Co ±1.55; V ±0.18 and 0.00 μB.", "This is the lowest state found from nine collinear starts. On the structure relaxed from parallel spins, rougher runs with fewer k-points give the states these energies in meV per Co, by the share of Co–Co pairs that are opposed: parallel on Co with V opposed, 0; this order (1/6 at 2.91 Å), +2.6; half at 2.91 Å, +43; 1/3 at 2.91 Å, +47; all at 2.91 Å, +226. With each relaxed and with the full k-points, this state lies 6.8 meV per Co below the state whose large Co spins are parallel. The list leaves out further states, from +79 up.", "This order strains the crystal by up to 0.6% and shifts atoms by up to 0.03 Å, which is averaged out in the structure above.", "Band gap (LAK): none, so it is a metal. The density of states at the Fermi level, averaged over about 0.1 eV, is 0.39 per eV per atom."]}, "run_times": {"this_calculation": ["VASP, LAK single point, 11 runs (light settings): from 52 s (4 atoms, 8×8×8 k-mesh) to 71 min (16 atoms, 128 k-points, spin-polarised) on 4 vCPUs, summing to 2.7 h.", "VASP, LAK single point, 3 runs (spin-polarised): from 13 min (8 atoms, 490 k-points) to 5.4 h (16 atoms, 864 k-points) on 16 vCPUs (AMD EPYC), summing to 5.8 h.", "The learned potential PET-OMat, finite-difference Hessian to precondition DFT's relaxation, 7 runs: from 8 s to 12 s (both of those: 4 atoms) on 4 vCPUs (AMD EPYC), summing to 68 s.", "VASP, LAK relaxation (4 atoms, 432 k-points, spin-polarised, 4 steps): 7.3 min on 4 vCPUs (AMD EPYC).", "VASP, LAK relaxation, 5 runs (spin-polarised): from 8.0 min (4 atoms, 13×13×13 k-mesh, 3 steps) to 76 min (16 atoms, 100 k-points, 4 steps) on 16 vCPUs, summing to 2.3 h.", "VASP, LAK relaxation (16 atoms, 864 k-points, spin-polarised, 4 steps): 2.9 h on 32 vCPUs (AMD EPYC).", "VASP, LAK single point with band energies (16 atoms, 864 k-points, bands at 85 k-points, spin-polarised): 45 min on 32 vCPUs (Intel Xeon).", "Together these used 259 vCPU-hours."]}}